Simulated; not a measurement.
{"formula": "Na2WO4", "space_group": "Fd-3m", "property": "relaxed structure and ground state", "method": {"name": "B3LYP", "program": "dft", "in_general": "The crystal is relaxed with density functional theory in a plane-wave PAW code, using B3LYP, a hybrid functional that was fitted to molecules, with a fifth of exact exchange, with spin. DFT starts from a learned potential's guess (PET-MAD or PET-OMat) where that lies near the starting structure, and from the starting structure too where the guess goes far. A few collinear magnetic orders are tried wherever a moment survives, and the relaxation keeps the starting symmetry unless such an order lowers it. All this is at 0 K, for perfectly ordered crystals, without zero-point energy, spin–orbit coupling, a Hubbard U or long-range dispersion forces. Here r²SCAN relaxes each crystal first and searches its magnetic orders. B3LYP then relaxes it again on a coarser k-mesh, and its energy is corrected to the usual mesh by the change that r²SCAN shows between the two. In HSE06, where we tested it, that leaves an error of about 2 meV per atom in an insulator, and up to 20 in a metal. Where both functionals give a crystal no moments and a gap of over 0.15 eV, and r²SCAN shows that the coarser mesh displaces its structure, that is corrected in the same way."}, "values": {"volume_Å3_per_atom": 13.91, "density_g_per_cm3": 5.01, "formation_energy_eV_per_atom": -2.374, "band_gap_eV": 6.98, "least_direct_gap_eV": 6.98, "magnetic_order": "none"}, "structure": {"origin_choice": 2, "cell": {"a": 9.201}, "sites": [["Na", "16c", 0, 0, 0], ["W", "8b", 0.375, 0.375, 0.375], ["O", "32e", 0.2628, 0.2628, 0.2628]], "relaxed_in": "B3LYP", "starting_structure": "a measured one from the Crystallography Open Database", "before_relaxation": {"space_group": "Fd-3m", "origin_choice": 2, "cell": {"a": 9.13}, "sites": [["Na", "16c", 0, 0, 0], ["W", "8b", 0.375, 0.375, 0.375], ["O", "32e", 0.2622, 0.2622, 0.2622]]}}, "measured": ["Measured at 298 K: a = 9.130 Å (Fortes, Acta Crystallographica E, 2015; COD 2240656). The relaxed volume is 2.4% larger. In the measured cell, the relaxed fractional coordinates put every atom within 0.01 Å of its measured place."], "notes_on_the_results": {"notes": ["Relaxed Na₂WO₄: space group Fd-3m, 14 atoms in the primitive cell, 13.91 Å³ per atom, 5.01 g/cm³", "Neighbours: Na has 6 O at 2.42 Å [NaO₆ octahedron, angles 85 to 95°]. W has 4 O at 1.79 Å [WO₄ tetrahedron]. O has 1 W at 1.79 Å and 3 Na at 2.42 Å. The shortest Na–Na distance is 3.25 Å, Na–W 3.81 Å and W–W 3.98 Å.", "Formation energy: −2.374 eV per atom, from bcc Na (space group Im-3m), bcc W (space group Im-3m) and O₂ molecules.", "Magnetism: no moments.", "r²SCAN had relaxed the crystal to 13.41 Å³ per atom.", "Band gap (B3LYP): 6.98 eV, direct, at Γ. On this structure r²SCAN's gap is 5.67 eV, and direct."]}, "run_times": {"this_calculation": ["r²SCAN single point, 4 runs (14 atoms): from 3 s (16 k-points) to 13 s (4×4×4 k-mesh, spin-polarised) on 4 vCPUs, summing to 27 s.", "r²SCAN relaxation (14 atoms, 4×4×4 k-mesh, 4 steps): 9 s on 4 vCPUs (AMD EPYC).", "B3LYP relaxation (14 atoms, 16 k-points, 4 steps): 30 s on 16 vCPUs (Intel Xeon).", "r²SCAN single point with band energies, 2 runs (14 atoms, 4×4×4 k-mesh): 4 s (bands at 8 k-points) and 7 s (bands at 32 k-points) on 4 vCPUs (AMD EPYC).", "B3LYP single point with band energies (14 atoms, 3×3×3 k-mesh, bands at 1 k-point): 17 s on 16 vCPUs (AMD EPYC).", "Together these used 16 vCPU-minutes."]}}